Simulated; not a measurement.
{"film": "Rh", "face": "Rh(111)", "precursor": "Rh(hfac)(CO)2", "co_reactants": ["Al(CH3)3"], "abbreviations": {"Hhfac": "hexafluoroacetylacetone (enol), C5H2O2F6", "hfac": "hexafluoroacetylacetonate, C5HO2F6"}, "about": "A calculated cycle of thermal atomic layer deposition (ALD), in growth on one face of the film itself, so it says nothing of nucleation on another material. Its values are calculated, and use a measurement only where they say so. The precursor and the process may never have been tried, and volatility wasn't calculated. * marks an adsorbed species, (g) a gas and (s) a solid. Formulas show which atoms are joined, and no multiple bonds.", "caveat": "In rev-vdW-DF2's tests of this slab with Cl, CO and an adatom, a finer k-mesh than the energies' moved an energy of adsorption by up to 0.01 eV (0.6%), a wider cell (where the site was the same) by 0.04 eV (2.1%), and more held layers by 0.06 eV (3.0%), where the percentages are of those energies' mean size. The clean slab has no moment in rev-vdW-DF2, but r²SCAN+rVV10 has a magnetic state that is 3 meV an atom lower, which isn't used.", "series": ["Thermal ALD on Rh(111) with Al(CH3)3, in which the metal's precursor changes", "Thermal ALD on Rh(111) from Rh(hfac)(CO)2, in which the co-reactant changes", "Thermal ALD from Rh(hfac)(CO)2 and Al(CH3)3, in which the film or its face changes"], "conditions": "Rh(hfac)(CO)2 at 10 Pa for 2 s, then Al(CH3)3 at 100 Pa for 10 s, each followed by 5 s in vacuum. Single Al(CH3)3 units are in equilibrium with larger molecules, which are taken to land as such units with no barrier.", "method": {"slab": "The slab was cut from the crystal at rev-vdW-DF2's lattice (a = 3.811 Å), and is 6.6 Å thick, with its lowest 50% of atoms held.", "dft": "Plane-wave PAW DFT in our DFT code. Each adsorbed fragment and each step was calculated alone on a slab about 11 to 14 Å wide. Learned potentials proposed poses and paths, and rev-vdW-DF2 gave the structures and the adsorbates' harmonic vibrations. r²SCAN+rVV10, optB88-vdW and RPBE are single points on those. optB88-vdW is close kin to rev-vdW-DF2, so their agreement shows little. RPBE has no dispersion, and can leave a molecule unbound on those structures, which acts as a false barrier to its landing, so its kinetics means little for bulky precursors.", "network": "The steps were listed by rule: the loss of each ligand, the scissions of small fragments, chosen transfers of H and of ligands, and the ways to volatile products. A step outside that list may be faster. A metal complex or silane that any of our cycles doses is taken only in the pose in which it lands, even where a step makes it on the face. Some have a form that is lower by 0.2 to about 2 eV, so such a step can be far too slow. A larger ligand breaks down only by the one or two routes that a rough search with the learned potential PET-MAD found easiest, and takes H in one order. That choice matters: for one Ru precursor, adding other cycles' carbon fragments cut the growth 7 to 600 times, and the precursor's own deposition thousands of times. The co-reactant by itself runs on all this cycle's steps, which depend on the precursor's ligands, so its own deposit, and whether growth counts as self-limited, can differ greatly between cycles on one face.", "rates": "Harmonic transition-state theory, on the adsorbates' own modes less a saddle's lowest, with those under 50 cm⁻¹ raised to that, and ideal gases with their full entropy. There's no tunnelling, and equivalent paths count once. Diffusion and a molecule's landing in its adsorbed state are assumed to have no barrier. An atom joins or leaves a solid, with no barrier, as a bare adatom. On a flat face a lone one usually lies well above the solid, so the last ligand may leave more easily at a real step or island. A metal atom can also do so with one of the face's O, as at a kink, and in a further run with one halogen. Either can give etching, which may or may not be real. Where DFT's layers of a compound film's own elements, or of Al or Zn, gather into islands, atoms also pass straight between those and the solids, which can speed etching as well as growth, though a step's values are a lone adatom's. Other atoms first have to leave theirs.", "simulation": "Our own mean-field rate equations, with 15 sites a nm² and nothing fitted to measurements, ran from the clean face for up to 100 cycles. Residues can go on building up for thousands, so even a growth that isn't marked as still changing may later fall, or stop. By-products never return, one with a metal, Si or B but no C or H leaves no faster than its vapour pressure in that functional allows (where it isn't also a reactant, and the calculated solids and 100 Pa of O2 can make it up; RPBE's is often many powers of ten above the others', and can give false etching), and the face keeps its structure. In a cycle, residues stay on top and block the face, and a solid that their chemical potentials favour is only noted. The precursor was also run by itself, on the steps that all its cycles on this face share, and once more with its metal's carbides, nitrides, oxides and phosphides free to grow and one atomic layer of the film within reach. Any carbon of its own can also become graphite, with no barrier, in a third such run, and in no other. In those three its own O, and its N except on a nitride, are crowded as its other fragments are. No other solid has a surface of its own, so the model can miss the growth of an oxide that ends a real window. The cycles ended sooner only where they repeated exactly, or were very slow to integrate. Any others are marked as still changing if their deposit varied by over 5% plus 0.005 atoms a nm² in the last 30, unless they swing. A swing's mean can depend on the time steps. Bare foreign adatoms that are under 1e-20 a site name no solid, unless the face also holds islands of them, or bare carbon chains.", "crowding": "A fragment's binding weakens as in DFT's layers of it, or of one with the same two or more atoms other than H, and steeply beyond the densest, which a small cell can make too sharp for a large ligand. Any other, and NH3, is raised by the layer's spreading pressure times its van der Waals footprint, and if it's volatile by at most its binding. Any attraction in DFT's layers is left out, unless single atoms gather into islands. A gas with a calculated vapour pressure counts as volatile above 1e-4 Pa, a sharp switch that can itself start or stop the growth. Only this cycle's own layers lend their curves, so another cycle on this face may crowd the same fragment differently. A molecule that may lie on top of the layer takes almost no room, so one that evaporates slowly can pile up past a layer. A metal complex's saddle is raised as its reactants are, and any other by the mean of its two sides. There are no hydrogen bonds between unlike species, so NH3 and H2O are hindered too much. In 5678 of our rev-vdW-DF2 calculations of a fragment or a saddle in a layer of another, made after this rule was chosen, the mean rise was 0.52 eV, and 0.80 eV by this rule, whose mean error was 0.50 eV (77% of the rises' mean size). 40% of those layers were of O, CO, Cl or F, and 75% on pure metals. A full layer can jam, since a step's products need their whole size in it, which can give a false lack of growth. Growth can be very sensitive to those sizes: making one residue 7% smaller cut one cycle's a hundredfold, and giving fragments that differ only in H their own sizes, in place of one, moved some onsets by over 200 K, in several functionals alike. The model also assumes that H crowds only H, that bare metal atoms crowd only each other, that a co-reactant's own O, N, halogen, Si, B, Al or Zn species crowd only each other (but for O beside a halide or oxide precursor), and that all the rest crowd each other. In DFT's layers those groups do crowd each other. The assumption stands in for a real layer's defects and for reactions on top of it, so the groups' amounts can add up to more than a real face holds. One further run has a single group. Where a layer was calculated in two cells, and its lone fragment binds more strongly in the wider one than in the narrower, that gain is left out, as is any smaller repulsion."}, "checks_against_measurements": ["This model missed our pass mark against published processes (70% of each outcome right, and temperatures within 50 K, better than guessing their median and 75% in order). So did an earlier version, whose cases guided its changes. It ran at its own doses, on flat faces, and is fitted to no case, but wasn't built blind to any. Growth counted, self-limited or not, at any temperature that the paper tried, unless one foreign solid stayed favoured. The figures are rev-vdW-DF2's. Its new cases are too few for a pass. Of 6 processes that grew the metal, it grew it in 3, but all of those are just old cases with one more dose. In 6 that grew an oxide or a nitride, it grew no metal, but nothing else either. For 7 precursors, its temperatures of decomposition were a mean 219 K from the published ones (42% of the absolute temperature; +162 K with its sign), or 120 K (23%; +40 K) if their carbon can become graphite, against 85 K for guessing their median. Many of the published ones are only upper bounds, and one is disputed. On the old cases, which are no test of the changes, it grew the metal in 19 of the 24 that did (RPBE in 4, and rev-vdW-DF2 in 2 if every adsorbate crowds every other), and wrongly in 3 of the 11 that didn't. It was off by 78 K (16%; +58 K) in 18 lowest reported temperatures of growth, against 47 K for guessing, and by 267 K (50%; +255 K) in 8 of decomposition, or 126 K (24%; +37 K) with graphite, against 86 K. Temperatures outside 50 to 650 °C count as those ends, and without graphite 9 of the 15 precursors didn't decompose below 650 °C. Most of the processes that grew the metal burn the ligands of Ru, Rh or Ir, and none confirms the model's growth from a chloride, or of a silicide or an aluminide.", "Against the tabulated enthalpies of 26 whole reactions of 12 precursors (halides, carbonyls and RuO₄), for each molecule of precursor, the mean absolute error was 1.57 eV (47% of the mean size) in rev-vdW-DF2, 1.59 (47%) in r²SCAN+rVV10, 1.94 (57%) in optB88-vdW and 1.76 (52%) in RPBE. Every one was too far uphill in every method, so the methods' spread doesn't show this error. VASP repeated three of them in all but RPBE, and was a further 0.05 to 0.36 eV uphill (2% to 13% of the error). In rev-vdW-DF2, 93 differences between them of over 0.3 eV (5.1 on average) were 15% off, and 95% had the right sign. So rev-vdW-DF2 missed our pass mark (0.5 eV and 15%). For 3 that burn two precursors' ligands, the mean absolute error was 5.53 eV (8.9% of the mean size) in rev-vdW-DF2, 4.46 (7.1%) in r²SCAN+rVV10, 5.67 (9.1%) in optB88-vdW and 4.88 (7.8%) in RPBE. So rev-vdW-DF2 missed our pass mark (the same).", "Against 15 barriers of small molecules on Ru, Rh, Ir and NiAl, derived from measurements (three are those of functionals that match molecular beams, one of them RPBE), the mean absolute error was 0.41 eV (46% of the mean size) in rev-vdW-DF2, 0.50 (55%) in r²SCAN+rVV10, 0.35 (39%) in optB88-vdW and 0.16 (18%) in RPBE. On average rev-vdW-DF2 put the 7 from the gas 0.56 eV (77%) too low, the 5 splittings on the surface 0.29 eV (31%) too low and the 3 recombinations 0.28 eV (22%) too high. In rev-vdW-DF2, 29 differences between them of over 0.2 eV (0.87 on average) were 58% off, and 86% had the right sign. So rev-vdW-DF2 missed our pass mark (0.2 eV and 25%, with differences under 50% off and 85% right in sign). RPBE met it. Trends between faces are barely tested. No measured case had a halogen, a precursor or a large ligand, or was on Mo or a silicide.", "Against 9 binding energies of H, O and small molecules on Ru, Rh and Ir, derived from measurements, the mean absolute error was 0.33 eV (29% of the mean size) in rev-vdW-DF2, 0.49 (43%) in r²SCAN+rVV10, 0.33 (29%) in optB88-vdW and 0.29 (25%) in RPBE. In rev-vdW-DF2, all of them were too strong. RPBE's error is mostly that of NH₃ and two alkanes, which it binds too weakly or not at all. In rev-vdW-DF2, 7 differences between them of over 0.2 eV (0.61 on average) were 25% off, and 100% had the right sign. So rev-vdW-DF2 missed our pass mark (0.2 eV and 25%, with differences under 50% off and 85% right in sign). Trends between faces are barely tested. No measured case had a halogen, a precursor or a large ligand, or was on Mo or a compound."], "this_network": {"fragments": 63, "steps": {"with a saddle": 90, "with no saddle on their lowest proposed path": 1, "with an estimated top": 1, "dropped, since a fragment of theirs falls apart by itself": 1}, "layers": 14}, "how_steps_are_given": "Each functional's list is the reaction energy and the barrier (electronic, in eV), and log10 of the rate constant per second at 200, 300 and 400 °C. All are for the bare face, and count from reactants that lie apart, so crowding changes them. A rate is the constant times each reactant's coverage, and a landing's is for one site at its dose's pressure. The bonds and the prefactor are rev-vdW-DF2's, and the prefactor goes with the electronic barrier at 300 °C. The lists of fastest steps rank only scissions, chosen transfers and desorption, and not additions or most other reverse steps, which may be faster.", "cycle": {"simulation": "rev-vdW-DF2's at 400 °C", "outcome": "the cycles deposit an excess of the co-reactant's metal, with solid C favoured; the co-reactant by itself, from the clean face, goes on depositing its own metal", "route": "A closed route for one unit of film, which doesn't run at any useful rate. It's pieced together from the commonest steps in any of that simulation's cycles, with a preference for taking up a co-reactant and for ordinary by-products.", "net": {"reaction": "Rh(hfac)(CO)2(g) + 3/4 Al(CH3)3(g) → Rh(s) + 3/4 Al(hfac)(CH3)2(g) + 1/2 CF3CHO(g) + 1/2 C2H4(g) + 2 CO(g)", "electronic energy, and free energy at 200, 300 and 400 °C with each gas at 1 bar, in eV": {"rev-vdW-DF2": [0.35, -1.11, -1.39, -1.67], "r²SCAN+rVV10": [0.46, -1.01, -1.29, -1.57], "optB88-vdW": [0.32, -1.15, -1.43, -1.71], "RPBE": [0.48, -0.99, -1.27, -1.55]}, "agreement": "The functionals agree on the sign at 300 °C, where they differ by up to 0.16 eV, or 12% of its mean size.", "by_other_methods": {"about": "Enthalpy at 298 K, partly from measurement. The gases and the solid's free atoms are in each method, in Gaussians, with rev-vdW-DF2's vibrations. The atoms condense by their elements' measured enthalpies of sublimation (CRC Handbook, 2000), and a compound forms from its elements in rev-vdW-DF2. It has no spin–orbit coupling, whose lowering of a heavy atom would put deposition further downhill. No rate or simulation uses it. Against the tabulated enthalpies of 12 reductions of gaseous halides and oxides by H₂, the mean absolute error was 0.46 eV (20% of the mean size) in ωB97M-V, 0.55 (23%) in ωB97M(2) and 0.35 (15%) in CCSD(T). So ωB97M-V missed our pass mark (0.5 eV and 15%). On the 26 reactions by which the slabs' methods were checked, the mean absolute error was 0.72 eV (21% of the mean size) in ωB97M-V, 0.85 (25%) in ωB97M(2) and 0.32 (9.4%) in CCSD(T). On the 3 that burn ligands, the mean absolute error was 1.68 eV (2.7% of the mean size) in ωB97M-V, 1.68 (2.7%) in ωB97M(2) and 0.32 (2.1%) in CCSD(T) (on the 1 that gave a value). No scored case had Rh or Ir.", "enthalpy_at_25_°C_eV": {"CCSD(T)": -0.51, "ωB97M-V": -0.86, "ωB97M(2)": -0.26}}}, "doses": [{"dose": "Rh(hfac)(CO)2", "sum": "2/3 Al(s) + Rh(hfac)(CO)2(g) + 1/12 Al(CH3)* → Rh(s) + 3/4 Al(hfac)* + 1/2 CF3CHO(g) + 2 CO(g) + 1/6 C2*", "steps": [{"step": "Rh(hfac)(CO)2(g) → Rh(hfac)(CO)2*", "rev-vdW-DF2": [-3.38, 0.0, 3.6, 3.6, 3.5], "r²SCAN+rVV10": [-4.25, 0.0, 3.6, 3.6, 3.5], "optB88-vdW": [-3.41, 0.0, 3.6, 3.6, 3.5], "RPBE": [-0.41, 0.0, 1.5, 0.8, 0.3]}, {"step": "Rh(hfac)(CO)2* → Rh(hfac)(CO)* + CO*", "rev-vdW-DF2": [0.09, 0.4, 9.3, 10.0, 10.6], "r²SCAN+rVV10": [0.2, 0.44, 8.9, 9.7, 10.3], "optB88-vdW": [0.09, 0.38, 9.5, 10.2, 10.7], "RPBE": [-0.15, 0.27, 10.7, 11.2, 11.6], "bonds_at_the_saddle": "Rh–C 2.93 Å", "log10_prefactor": 13.5}, {"step": "Rh(hfac)(CO)* → Rh(hfac)* + CO*", "rev-vdW-DF2": [0.26, 0.46, 7.9, 8.7, 9.3], "r²SCAN+rVV10": [0.28, 0.48, 7.7, 8.6, 9.2], "optB88-vdW": [0.31, 0.51, 7.4, 8.3, 8.9], "RPBE": [0.29, 0.56, 6.8, 7.8, 8.5], "bonds_at_the_saddle": "Rh–O 2.78 Å", "log10_prefactor": 12.8}, {"step": "Rh(hfac)* → Rh* + hfac*", "rev-vdW-DF2": [0.09, 0.37, 8.2, 8.9, 9.4], "r²SCAN+rVV10": [0.03, 0.32, 8.7, 9.3, 9.7], "optB88-vdW": [0.15, 0.41, 7.7, 8.5, 9.0], "RPBE": [0.21, 0.54, 6.4, 7.4, 8.1], "bonds_at_the_saddle": "Rh–O 2.72 Å", "log10_prefactor": 12.1}, {"step": "hfac* → CF3C(O)CC(CF3)O* + H*", "times": "1/4", "rev-vdW-DF2": [0.19, 0.84, 6.0, 7.4, 8.3], "r²SCAN+rVV10": [0.27, 0.91, 5.3, 6.8, 7.8], "optB88-vdW": [0.23, 0.94, 5.0, 6.5, 7.6], "RPBE": [-0.14, 0.83, 6.2, 7.5, 8.4], "bonds_at_the_saddle": "C–H 1.66 Å", "log10_prefactor": 14.8}, {"step": "CF3C(O)CC(CF3)O* → CC(CF3)O* + CF3CO*", "times": "1/4", "rev-vdW-DF2": [-0.26, 0.64, 6.4, 7.5, 8.3], "r²SCAN+rVV10": [-0.39, 0.61, 6.8, 7.8, 8.5], "optB88-vdW": [-0.15, 0.74, 5.4, 6.7, 7.6], "RPBE": [-0.13, 0.85, 4.2, 5.6, 6.7], "bonds_at_the_saddle": "C–C 1.95 Å", "log10_prefactor": 13.1}, {"step": "CC(CF3)O* → CF3CO* + C*", "times": "1/4", "rev-vdW-DF2": [-0.1, 0.69, 6.0, 7.2, 8.1], "r²SCAN+rVV10": [-0.23, 0.67, 6.2, 7.4, 8.2], "optB88-vdW": [-0.08, 0.71, 5.8, 7.0, 7.9], "RPBE": [0.02, 0.7, 5.9, 7.1, 8.0], "bonds_at_the_saddle": "C–C 2.03 Å", "log10_prefactor": 13.3}, {"step": "Al(CH3)* → Al* + CH3*", "times": "1/12", "rev-vdW-DF2": [0.56, 0.97, 1.8, 3.5, 4.7], "r²SCAN+rVV10": [0.52, 0.98, 1.7, 3.4, 4.6], "optB88-vdW": [0.7, 1.03, 1.1, 3.0, 4.3], "RPBE": [1.11, 1.38, -2.6, -0.1, 1.6], "bonds_at_the_saddle": "Al–C 2.65 Å", "log10_prefactor": 12.0}, {"step": "CO* → CO(g)", "times": "2", "rev-vdW-DF2": [2.1, 2.1, -5.7, -1.9, 0.7], "r²SCAN+rVV10": [2.3, 2.3, -7.8, -3.7, -0.8], "optB88-vdW": [2.0, 2.0, -4.6, -1.0, 1.5], "RPBE": [1.58, 1.58, -0.2, 2.7, 4.6], "log10_prefactor": 16.6}, {"step": "CH3* → CH2* + H*", "times": "1/12", "rev-vdW-DF2": [-0.18, 0.41, 9.6, 10.2, 10.6], "r²SCAN+rVV10": [-0.23, 0.41, 9.6, 10.2, 10.6], "optB88-vdW": [-0.12, 0.46, 9.1, 9.7, 10.2], "RPBE": [-0.14, 0.44, 9.2, 9.9, 10.4], "bonds_at_the_saddle": "C–H 1.58 Å", "log10_prefactor": 13.8}, {"step": "CH2* → CH* + H*", "times": "1/12", "rev-vdW-DF2": [-0.59, 0.05, 12.9, 13.0, 13.0], "r²SCAN+rVV10": [-0.65, 0.04, 13.0, 13.1, 13.1], "optB88-vdW": [-0.56, 0.08, 12.6, 12.7, 12.7], "RPBE": [-0.55, 0.07, 12.7, 12.8, 12.8], "bonds_at_the_saddle": "C–H 1.44 Å", "log10_prefactor": 13.4}, {"step": "Al(s) → Al*", "times": "2/3", "reaction_energy_eV": {"rev-vdW-DF2": -1.11, "r²SCAN+rVV10": -1.08, "optB88-vdW": -1.18, "RPBE": -0.75}}, {"step": "Al* + hfac* → Al(hfac)*", "times": "3/4", "rev-vdW-DF2": [-1.2, 0.25, 10.2, 10.7, 11.0], "r²SCAN+rVV10": [-1.25, 0.35, 9.2, 9.8, 10.3], "optB88-vdW": [-1.27, 0.24, 10.3, 10.8, 11.1], "RPBE": [-1.32, 0.27, 10.0, 10.5, 10.8], "bonds_at_the_saddle": "Al–O 2.95 Å", "log10_prefactor": 12.8}, {"step": "CH* + C* → CHC*", "times": "1/12", "rev-vdW-DF2": [0.45, 1.33, -1.1, 1.3, 3.1], "r²SCAN+rVV10": [0.57, 1.42, -2.1, 0.5, 2.4], "optB88-vdW": [0.45, 1.31, -1.0, 1.5, 3.2], "RPBE": [0.42, 1.3, -0.8, 1.6, 3.3], "bonds_at_the_saddle": "C–C 2.29 Å", "log10_prefactor": 13.0}, {"step": "CHC* → C2* + H*", "times": "1/12", "rev-vdW-DF2": [0.56, 1.32, 0.6, 2.9, 4.5], "r²SCAN+rVV10": [0.49, 1.31, 0.7, 2.9, 4.5], "optB88-vdW": [0.6, 1.36, 0.2, 2.6, 4.2], "RPBE": [0.59, 1.35, 0.3, 2.6, 4.2], "bonds_at_the_saddle": "C–H 1.63 Å", "log10_prefactor": 14.5}, {"step": "CF3CO* + H* → CF3CHO*", "times": "1/2", "rev-vdW-DF2": [0.45, 0.7, 4.9, 6.3, 7.2], "r²SCAN+rVV10": [0.49, 0.74, 4.5, 5.9, 6.9], "optB88-vdW": [0.36, 0.69, 5.0, 6.3, 7.3], "RPBE": [0.43, 0.67, 5.2, 6.5, 7.4], "bonds_at_the_saddle": "C–H 1.38 Å", "log10_prefactor": 12.4}, {"step": "CF3CHO* → CF3CHO(g)", "times": "1/2", "rev-vdW-DF2": [1.24, 1.24, 5.6, 7.7, 9.2], "r²SCAN+rVV10": [1.63, 1.63, 1.5, 4.4, 6.4], "optB88-vdW": [1.29, 1.29, 5.1, 7.4, 8.9], "RPBE": [0.15, 0.15, 13.0, 13.1, 13.1], "log10_prefactor": 18.7}, {"step": "2 C* → C2*", "times": "1/12", "rev-vdW-DF2": [0.73, 1.74, -5.2, -2.0, 0.2], "r²SCAN+rVV10": [0.9, 1.87, -6.6, -3.1, -0.7], "optB88-vdW": [0.69, 1.71, -4.9, -1.7, 0.5], "RPBE": [0.64, 1.68, -4.6, -1.5, 0.7], "bonds_at_the_saddle": "C–C 2.29 Å", "log10_prefactor": 13.3}, {"step": "Rh* → Rh(s)", "reaction_energy_eV": {"rev-vdW-DF2": -1.55, "r²SCAN+rVV10": -1.62, "optB88-vdW": -1.47, "RPBE": -1.36}}]}, {"dose": "Al(CH3)3", "sum": "3/4 Al(hfac)* + 3/4 Al(CH3)3(g) + 1/6 C2* → 2/3 Al(s) + 3/4 Al(hfac)(CH3)2(g) + 1/12 Al(CH3)* + 1/2 C2H4(g)", "steps": [{"step": "Al(CH3)3(g) → Al(CH3)3*", "times": "3/4", "rev-vdW-DF2": [-2.23, 0.0, 5.0, 4.9, 4.9], "r²SCAN+rVV10": [-2.65, 0.0, 5.0, 4.9, 4.9], "optB88-vdW": [-2.16, 0.0, 5.0, 4.9, 4.9], "RPBE": [-0.86, 0.0, 5.0, 4.9, 4.9]}, {"step": "Al(CH3)3* → Al(CH3)2* + CH3*", "times": "3/4", "rev-vdW-DF2": [-0.24, 0.0, 12.2, 12.2, 12.2], "r²SCAN+rVV10": [-0.24, 0.01, 12.2, 12.2, 12.2], "optB88-vdW": [-0.15, 0.01, 12.2, 12.2, 12.2], "RPBE": [-0.15, 0.02, 12.1, 12.1, 12.1], "bonds_at_the_saddle": "Al–C 2.46 Å", "log10_prefactor": 12.3}, {"step": "Al(CH3)2* → Al(CH3)* + CH3*", "times": "3/4", "note": "Its lowest proposed path had no saddle. Any further barrier is the height of a pose on that path over the lowest one.", "rev-vdW-DF2": [-0.23, 0.0, 12.9, 13.0, 13.0], "r²SCAN+rVV10": [-0.25, 0.01, 12.9, 13.0, 13.0], "optB88-vdW": [-0.13, 0.01, 12.9, 13.0, 13.0], "RPBE": [-0.08, 0.02, 12.7, 12.8, 12.9], "log10_prefactor": 13.0}, {"step": "Al(CH3)* → Al* + CH3*", "times": "2/3", "values": "as above"}, {"step": "Al(hfac)* + CH3* → Al(hfac)(CH3)*", "times": "3/4", "rev-vdW-DF2": [-0.48, 0.2, 10.2, 10.6, 10.9], "r²SCAN+rVV10": [-0.46, 0.24, 9.8, 10.3, 10.7], "optB88-vdW": [-0.61, 0.1, 11.2, 11.5, 11.7], "RPBE": [-0.77, 0.0, 12.3, 12.4, 12.4], "bonds_at_the_saddle": "Al–C 2.87 Å", "log10_prefactor": 12.4}, {"step": "Al(hfac)(CH3)* + CH3* → Al(hfac)(CH3)2*", "times": "3/4", "rev-vdW-DF2": [0.4, 0.54, 6.5, 7.6, 8.3], "r²SCAN+rVV10": [0.42, 0.62, 5.7, 6.9, 7.7], "optB88-vdW": [0.35, 0.45, 7.5, 8.4, 9.0], "RPBE": [0.41, 0.47, 7.3, 8.2, 8.9], "bonds_at_the_saddle": "Al–C 3.05 Å", "log10_prefactor": 12.4}, {"step": "Al(hfac)(CH3)2* → Al(hfac)(CH3)2(g)", "times": "3/4", "rev-vdW-DF2": [2.6, 2.6, -7.2, -2.4, 1.0], "r²SCAN+rVV10": [3.4, 3.4, -15.8, -9.4, -5.0], "optB88-vdW": [2.55, 2.55, -6.8, -2.0, 1.3], "RPBE": [-0.3, 0.0, 13.0, 13.1, 13.1], "log10_prefactor": 20.5}, {"step": "CH3* → CH2* + H*", "times": "2/3", "values": "as above"}, {"step": "CH2* → CH* + H*", "times": "2/3", "values": "as above"}, {"step": "C2* + H* → CHC*", "times": "1/6", "rev-vdW-DF2": [-0.56, 0.76, 5.5, 6.9, 7.9], "r²SCAN+rVV10": [-0.49, 0.82, 4.8, 6.4, 7.4], "optB88-vdW": [-0.6, 0.76, 5.5, 6.9, 7.9], "RPBE": [-0.59, 0.76, 5.5, 6.9, 7.9], "bonds_at_the_saddle": "C–H 1.63 Å", "log10_prefactor": 13.6}, {"step": "CHC* + H* → CH2C*", "times": "1/6", "rev-vdW-DF2": [-0.33, 0.87, 4.1, 5.7, 6.8], "r²SCAN+rVV10": [-0.25, 0.92, 3.5, 5.2, 6.4], "optB88-vdW": [-0.46, 0.87, 4.0, 5.7, 6.8], "RPBE": [-0.49, 0.85, 4.3, 5.9, 7.0], "bonds_at_the_saddle": "C–H 1.48 Å", "log10_prefactor": 13.3}, {"step": "CH2C* + H* → CH2CH*", "times": "1/6", "rev-vdW-DF2": [0.48, 0.61, 6.5, 7.7, 8.5], "r²SCAN+rVV10": [0.53, 0.65, 6.1, 7.3, 8.2], "optB88-vdW": [0.44, 0.61, 6.5, 7.7, 8.5], "RPBE": [0.45, 0.6, 6.6, 7.8, 8.6], "bonds_at_the_saddle": "C–H 1.48 Å", "log10_prefactor": 13.1}, {"step": "2 CH* → C2H2*", "times": "1/3", "rev-vdW-DF2": [0.46, 1.14, 0.6, 2.8, 4.3], "r²SCAN+rVV10": [0.57, 1.21, -0.1, 2.1, 3.7], "optB88-vdW": [0.4, 1.13, 0.7, 2.9, 4.4], "RPBE": [0.4, 1.13, 0.8, 2.9, 4.4], "bonds_at_the_saddle": "C–C 2.31 Å", "log10_prefactor": 12.8}, {"step": "C2H2* + H* → CH2CH*", "times": "1/3", "rev-vdW-DF2": [0.42, 0.63, 6.1, 7.3, 8.2], "r²SCAN+rVV10": [0.46, 0.67, 5.7, 7.0, 7.9], "optB88-vdW": [0.37, 0.64, 6.0, 7.3, 8.1], "RPBE": [0.35, 0.62, 6.2, 7.4, 8.3], "bonds_at_the_saddle": "C–H 1.50 Å", "log10_prefactor": 12.9}, {"step": "CH2CH* + H* → C2H4*", "times": "1/2", "rev-vdW-DF2": [0.07, 0.52, 7.1, 8.2, 8.9], "r²SCAN+rVV10": [0.17, 0.62, 6.1, 7.3, 8.2], "optB88-vdW": [-0.08, 0.48, 7.6, 8.6, 9.3], "RPBE": [-0.13, 0.49, 7.5, 8.5, 9.2], "bonds_at_the_saddle": "C–H 1.61 Å", "log10_prefactor": 12.8}, {"step": "C2H4* → C2H4(g)", "times": "1/2", "rev-vdW-DF2": [1.26, 1.26, 3.3, 5.4, 6.9], "r²SCAN+rVV10": [1.49, 1.49, 0.7, 3.3, 5.1], "optB88-vdW": [1.23, 1.23, 3.6, 5.7, 7.2], "RPBE": [0.51, 0.51, 11.2, 12.0, 12.5], "log10_prefactor": 16.5}, {"step": "Al* → Al(s)", "times": "2/3", "reaction_energy_eV": {"rev-vdW-DF2": 1.11, "r²SCAN+rVV10": 1.08, "optB88-vdW": 1.18, "RPBE": 0.75}}]}]}, "competing_reactions": {"fastest_steps_of_each_reactant_and_ligand": {"Rh(hfac)(CO)2*": [{"step": "Rh(hfac)(CO)2* → Rh(hfac)(CO)* + CO*", "values": "as above"}, {"step": "Rh(hfac)(CO)2* → Rh(CO)2* + hfac*", "rev-vdW-DF2": [0.13, 0.87, 3.9, 5.5, 6.6], "r²SCAN+rVV10": [0.09, 0.89, 3.7, 5.3, 6.4], "optB88-vdW": [0.23, 0.9, 3.6, 5.2, 6.4], "RPBE": [0.11, 0.88, 3.8, 5.4, 6.5], "bonds_at_the_saddle": "Rh–O 2.37 Å", "log10_prefactor": 13.1}, {"step": "Rh(hfac)(CO)2* → Rh(CF3C(O)CC(CF3)O)(CO)2* + H*", "rev-vdW-DF2": [0.29, 1.36, 0.4, 2.7, 4.3], "r²SCAN+rVV10": [0.29, 1.48, -0.8, 1.7, 3.5], "optB88-vdW": [0.41, 1.49, -0.9, 1.6, 3.4], "RPBE": [0.26, 1.28, 1.3, 3.4, 5.0], "bonds_at_the_saddle": "C–H 1.58 Å", "log10_prefactor": 14.7}, {"step": "Rh(hfac)(CO)2* → Rh(hfac)(CO)2(g)", "rev-vdW-DF2": [3.38, 3.38, -16.6, -10.3, -5.9], "r²SCAN+rVV10": [4.25, 4.25, -25.9, -17.9, -12.4], "optB88-vdW": [3.41, 3.41, -16.9, -10.5, -6.1], "RPBE": [0.41, 0.41, 13.0, 13.1, 13.1], "log10_prefactor": 19.5}], "Al(CH3)3*": [{"step": "Al(CH3)3* → Al(CH3)2* + CH3*", "values": "as above"}, {"step": "Al(CH3)3* → Al(CH3)3(g)", "rev-vdW-DF2": [2.23, 2.23, -5.2, -1.2, 1.6], "r²SCAN+rVV10": [2.65, 2.65, -9.7, -4.9, -1.6], "optB88-vdW": [2.16, 2.16, -4.5, -0.6, 2.1], "RPBE": [0.86, 0.86, 9.3, 10.8, 11.8], "log10_prefactor": 18.4}], "CO*": [{"step": "CO* → CO(g)", "values": "as above"}, {"step": "CO* → C* + O*", "rev-vdW-DF2": [0.96, 2.8, -16.9, -11.8, -8.2], "r²SCAN+rVV10": [0.79, 2.83, -17.2, -12.1, -8.4], "optB88-vdW": [1.0, 2.84, -17.4, -12.2, -8.5], "RPBE": [1.24, 3.04, -19.5, -13.9, -10.0], "bonds_at_the_saddle": "C–O 1.86 Å", "log10_prefactor": 12.8}], "hfac*": [{"step": "hfac* → CHC(CF3)O* + CF3CO*", "rev-vdW-DF2": [-0.02, 0.72, 6.4, 7.7, 8.6], "r²SCAN+rVV10": [-0.02, 0.78, 5.7, 7.1, 8.1], "optB88-vdW": [0.06, 0.77, 5.8, 7.2, 8.2], "RPBE": [-0.26, 0.6, 7.7, 8.8, 9.5], "bonds_at_the_saddle": "C–C 1.93 Å", "log10_prefactor": 14.0}, {"step": "hfac* → CF3C(O)CC(CF3)O* + H*", "values": "as above"}], "CH3*": [{"step": "CH3* → CH2* + H*", "values": "as above"}, {"step": "CH3* → CH3(g)", "rev-vdW-DF2": [2.13, 2.13, -5.7, -1.8, 0.8], "r²SCAN+rVV10": [2.13, 2.13, -5.7, -1.8, 0.8], "optB88-vdW": [1.99, 1.99, -4.2, -0.6, 1.9], "RPBE": [1.41, 1.41, 2.0, 4.5, 6.2], "log10_prefactor": 16.9}]}, "the_precursor_alone": {"about": "One dose and purge of the precursor on the clean face at 400 °C, in rev-vdW-DF2's simulation.", "gases_given_off_less_taken_up_per_nm2": {"CO(g)": 10, "Rh(hfac)(CO)2(g)": -3.1, "CF3CHO(g)": 2.0, "HF(g)": 0.38, "H2(g)": 0.37}, "left_on_each_nm2": {"CF*": 5.8, "F*": 2.0, "CF3*": 1.5}, "one_of_its_routes": "Rh(hfac)(CO)2(g) → Rh(s) + CF3CHO(g) + 1/2 CF3* + 3 CO(g) + 3/2 CF*", "steps": [{"step": "Rh(hfac)(CO)2(g) → Rh(hfac)(CO)2*", "values": "as above"}, {"step": "Rh(hfac)(CO)2* → Rh(hfac)(CO)* + CO*", "values": "as above"}, {"step": "Rh(hfac)(CO)* → Rh(CO)* + hfac*", "rev-vdW-DF2": [0.21, 5.8, 7.0, 7.9], "r²SCAN+rVV10": [0.14, 0.6, 6.5, 7.6, 8.3], "optB88-vdW": [0.28, 0.72, 5.1, 6.4, 7.4], "RPBE": [0.25, 0.81, 4.2, 5.7, 6.7], "bonds_at_the_saddle": "Rh–O 2.77 Å", "log10_prefactor": 12.8}, {"step": "hfac* → CF3C(O)CC(CF3)O* + H*", "values": "as above"}, {"step": "CF3C(O)CC(CF3)O* → CC(CF3)O* + CF3CO*", "values": "as above"}, {"step": "CC(CF3)O* → CF3CO* + C*", "values": "as above"}, {"step": "CF3CO* + H* → CF3CHO*", "values": "as above"}, {"step": "CF3CHO* → CF3CHO(g)", "values": "as above"}, {"step": "CF3CO* → CF3* + CO*", "rev-vdW-DF2": [-0.88, 1.38, -0.8, 1.7, 3.5], "r²SCAN+rVV10": [-0.92, 1.41, -1.0, 1.5, 3.3], "optB88-vdW": [-0.89, 1.4, -0.9, 1.6, 3.4], "RPBE": [-0.99, 1.37, -0.7, 1.8, 3.6], "bonds_at_the_saddle": "C–C 2.02 Å", "log10_prefactor": 13.9}, {"step": "CF3* → CF2* + F*", "times": "1/2", "rev-vdW-DF2": [-0.09, 0.35, 9.2, 9.8, 10.3], "r²SCAN+rVV10": [-0.21, 0.34, 9.3, 9.9, 10.3], "optB88-vdW": [-0.09, 0.34, 9.3, 9.9, 10.4], "RPBE": [0.11, 0.45, 8.1, 8.9, 9.5], "bonds_at_the_saddle": "C–F 1.94 Å", "log10_prefactor": 12.9}, {"step": "Rh(CO)* → Rh* + CO*", "rev-vdW-DF2": [0.14, 0.35, 9.2, 9.9, 10.3], "r²SCAN+rVV10": [0.17, 0.31, 9.6, 10.2, 10.6], "optB88-vdW": [0.18, 0.34, 9.3, 9.9, 10.4], "RPBE": [0.25, 0.42, 8.5, 9.3, 9.8], "bonds_at_the_saddle": "Rh–C 2.54 Å", "log10_prefactor": 12.9}, {"step": "CF2* → CF* + F*", "times": "1/2", "rev-vdW-DF2": [-0.68, 0.38, 9.0, 9.7, 10.2], "r²SCAN+rVV10": [-0.83, 0.38, 9.0, 9.7, 10.2], "optB88-vdW": [-0.67, 0.36, 9.2, 9.8, 10.3], "RPBE": [-0.57, 0.43, 8.5, 9.2, 9.8], "bonds_at_the_saddle": "F–C 1.85 Å", "log10_prefactor": 13.0}, {"step": "CO* → CO(g)", "times": "3", "values": "as above"}, {"step": "C* + F* → CF*", "rev-vdW-DF2": [-0.44, 1.05, 1.6, 3.5, 4.9], "r²SCAN+rVV10": [-0.21, 1.28, -0.8, 1.5, 3.2], "optB88-vdW": [-0.41, 1.06, 1.5, 3.4, 4.8], "RPBE": [-0.61, 0.95, 2.6, 4.4, 5.6], "bonds_at_the_saddle": "C–F 1.92 Å", "log10_prefactor": 12.8}, {"step": "Rh* → Rh(s)", "values": "as above"}]}, "by_thermodynamics": {"about": "Each reactant's most favourable overall reaction by itself or with the film, whatever its rate, among the calculated solids and this network's gases, by rev-vdW-DF2's free energy at 300 °C.", "Rh(hfac)(CO)2": {"reaction": "Rh(hfac)(CO)2(g) → RhF3(s) + 4 C(s) + CHF3(g) + 2 CO2(g)", "electronic energy, and free energy at 200, 300 and 400 °C with each gas at 1 bar, in eV": {"rev-vdW-DF2": [-2.44, -3.49, -3.69, -3.89], "r²SCAN+rVV10": [-2.92, -3.97, -4.17, -4.37], "optB88-vdW": [-2.77, -3.82, -4.02, -4.22], "RPBE": [-1.55, -2.6, -2.8, -3.0]}, "agreement": "The functionals agree on the sign at 300 °C, where they differ by up to 1.37 eV, or 37% of its mean size."}, "Al(CH3)3": {"reaction": "Rh(s) + Al(CH3)3(g) → RhAl(s) + 3/4 C(s) + 9/4 CH4(g)", "electronic energy, and free energy at 200, 300 and 400 °C with each gas at 1 bar, in eV": {"rev-vdW-DF2": [-3.41, -3.72, -3.79, -3.85], "r²SCAN+rVV10": [-3.62, -3.93, -4.0, -4.06], "optB88-vdW": [-3.25, -3.56, -3.63, -3.69], "RPBE": [-3.27, -3.58, -3.65, -3.71]}, "agreement": "The functionals agree on the sign at 300 °C, where they differ by up to 0.37 eV, or 10% of its mean size."}}, "decomposition_in_the_gas": {"method": "Single points in Gaussian bases in our DFT code, on PBE0-D3(BJ) structures, for the single steps that a search with the learned potential OrbMol-v2 found likeliest. Saddles have transition-state theory's rates, and bonds that break without one a ceiling, from rejoining at every collision. The rates are for 10 Pa of the vapour in 100 Pa of N2, and are forward ones alone, so less is lost where the products rejoin. Surfaces, chains and routes of several steps aren't counted, and can be far faster. Against 5 measured rates of silanes' and aluminium alkyls' eliminations at high pressure, the rates were off by a mean factor of 18.1 in ωB97M-V, 19.8 in PBE0-D3(BJ) and 86.0 in r²SCAN-D4. As free-energy barriers, in ωB97M-V, 8 differences between them of over 0.2 eV (0.68 on average) were 29% off, and 100% had the right sign. So ωB97M-V missed our pass mark (tenfold, with differences under 50% off and 85% right in sign). No transition metal's rate was checked, nor the slowing at low pressure. These rates aren't in the simulation.", "Rh(hfac)(CO)2": {"fastest_at_400_°C": "Rh(hfac)(CO)2 → Rh(hfac)(CO) + CO", "log10 of a ceiling on the calculated channels' forward rate per second at 200, 300 and 400 °C": {"ωB97M-V": [-3.6, 0.2, 2.9], "PBE0-D3(BJ)": [-6.6, -2.2, 0.8], "r²SCAN-D4": [-8.3, -3.6, -0.4], "ωB97M(2)": [-6.4, -2.1, 1.0], "CCSD(T)": [-5.9, -1.6, 1.3]}}, "Al(CH3)3": {"fastest_at_400_°C": "Al(CH3)3 → Al(CH3)2 + CH3", "log10 of a ceiling on the calculated channels' forward rate per second at 200, 300 and 400 °C": {"ωB97M-V": [-21.6, -14.8, -9.9], "PBE0-D3(BJ)": [-18.9, -12.6, -8.1], "r²SCAN-D4": [-17.6, -11.4, -7.1], "ωB97M(2)": [-21.1, -14.3, -9.6], "CCSD(T)": [-20.3, -13.7, -9.0]}}}}, "simulated_growth": {"about": "Simulated every 25 °C. Growth is the metal's atoms a nm² in the last cycle, and counts from 0.15. It's unlimited, as in chemical vapour deposition, if it's over 30 or if a dose of the precursor by itself still deposits over a quarter as much after 200 to 1,900 s of it, on the shared steps, which lack any traps or routes that this cycle's add. That deposit may then still be changing, by tenfold or more. What one reactant deposits otherwise is named at about that share, and etching is a net loss of the metal. Such rates assume an endless supply of gas. Self-limited growth needn't be saturated, since the cycle may clear the residues that stop a reactant by itself. A window is where growth is self-limited, the metal's share of the deposit is within 9 at.% of the film's, the precursor doesn't go on depositing with its residues, and no foreign solid is named. One is named only if it's favoured at the end of every dose (in unlimited growth, of the precursor's), among the elements and the incomplete set of compounds, nearly all binary, that were calculated. The face also has to hold over one atom a nm² of each of its foreign elements, even if only in whole ligands, so a solid may be favoured within a window too. Of several, the one that gains most for each of its atoms is named, though another may be more stable. All four functionals put every checked deposition from a halide, a carbonyl or RuO4 too far uphill, by about half of its enthalpy's mean size, so a lack of growth, or etching, may be false even where they agree.", "doubt": "The precursor's carbon has no sink in the model's main runs, so any that stays shuts the face, and limits the growth by assumption. A lack of deposition by the precursor alone, or a window's upper end, is therefore no sign that it's stable. In the other limit, if its carbon can also become graphite with no barrier, which may be too easy, the precursor alone still stops up to 650 °C in rev-vdW-DF2. Other residues, or fragments that don't reach bare C, can still shut the face, so that is no sign of stability either. Near or below the simulated amounts of CHC*, DFT's layers rebuild the face or react, so their saturation is unsure, and a real face may go on reacting.", "rev-vdW-DF2": {"outcomes": {"50 to 250 °C": "no growth of Rh, with solid C favoured", "275 to 325 °C": "no growth of Rh, with solid C favoured; the co-reactant by itself, from the clean face, goes on depositing its own metal", "350 to 450 °C": "the cycles deposit an excess of the co-reactant's metal, with solid C favoured; the co-reactant by itself, from the clean face, goes on depositing its own metal", "475 to 650 °C": "the cycles deposit an excess of the co-reactant's metal, off the film's composition, with solid C favoured; the co-reactant by itself, from the clean face, goes on depositing its own metal"}, "°C": [100, 150, 200, 250, 300, 350, 400], "Rh in a cycle": [0, 0, 0, 0, 0, 0, 0.0099], "Al in a cycle": [0, 0, 0, 0.078, 0.36, 2.5, 16], "Rh from the precursor alone, with no sink for its carbon": [0, 0, 0, 0, 0, 0, 0], "Rh from the precursor alone, if its residues can form solids, and its carbon graphite, with no barrier": [0, 0, 0, 0, 0, 0, 0], "atoms from Al(CH3)3 alone, in one dose after a long exposure of the clean face": [0, 0, 0, 0.064, 0.73, 5.5, 32], "still_changing_in_the_last_cycle": "425 °C", "C left in broken ligands by its first dose": [6.3, 7.3, 10, 12, 7.9, 7.4, 7.3], "at_325_°C_where_the_cycles_give_no_growth": {"left_on_each_nm2": {"Al*": 16, "Al(CH3)*": 8.5, "CF*": 7.5, "C2*": 1.1}, "most_limiting_step": "C2H2* → C2H2(g), in the dose and purge of Al(CH3)3. Its barrier on the bare face is 2.86 eV. Made ten times faster both ways, it raises the growth a few cycles later from 0.0011 to 0.08, the most of 22 tried that pile up no residue. Over the last 20 of 200 more cycles the mean growth is 0.06 with that haste, and 0.0011 without."}}, "r²SCAN+rVV10": {"outcomes": {"50 to 275 °C": "no growth of Rh, with solid C favoured", "300 °C": "no growth of Rh, with solid C favoured; the co-reactant by itself, from the clean face, goes on depositing its own metal", "325 °C": "no growth of Rh, with solid AlF3 favoured; the co-reactant by itself, from the clean face, goes on depositing its own metal", "350 to 425 °C": "the cycles deposit an excess of the co-reactant's metal, with solid AlF3 favoured; the co-reactant by itself, from the clean face, goes on depositing its own metal", "450 °C": "the cycles deposit an excess of the co-reactant's metal, off the film's composition, with solid AlF3 favoured; the co-reactant by itself, from the clean face, goes on depositing its own metal", "475 to 550 °C": "the cycles deposit an excess of the co-reactant's metal, off the film's composition, with solid C favoured; the co-reactant by itself, from the clean face, goes on depositing its own metal", "575 to 650 °C": "the cycles deposit an excess of the co-reactant's metal, off the film's composition, with solid RhAl favoured; the co-reactant by itself, from the clean face, goes on depositing its own metal"}, "°C": [100, 150, 200, 250, 300, 350, 400], "Rh in a cycle": [0, 0, 0, 0, 0, 0, 0.0052], "Al in a cycle": [0, 0, 0, 0.042, 0.49, 1.8, 13], "Rh from the precursor alone, with no sink for its carbon": [0.015, 0.0063, 0, 0, 0, 0, 0], "Rh from the precursor alone, if its residues can form solids, and its carbon graphite, with no barrier": [0.026, 0.0074, 0, 0, 0, 0, 0], "atoms from Al(CH3)3 alone, in one dose after a long exposure of the clean face": [0, 0, 0, 0.036, 0.51, 4.5, 29], "still_changing_in_the_last_cycle": "425 to 475 °C", "C left in broken ligands by its first dose": [6.9, 7.1, 8.1, 12, 12, 7.8, 7.6], "at_325_°C_where_the_cycles_give_no_growth": {"left_on_each_nm2": {"Al*": 16, "Al(CH3)*": 8.9, "CF*": 7.6, "C2*": 0.96}, "most_limiting_step": "C2H2* → C2H2(g), in the dose and purge of Al(CH3)3. Its barrier on the bare face is 3.15 eV. Made ten times faster both ways, it raises the growth a few cycles later from 0.0028 to 0.08, the most of 19 tried that pile up no residue. Over the last 20 of 200 more cycles the mean growth is 0.079 with that haste, and 0.0028 without."}}, "optB88-vdW": {"outcomes": {"50 to 150 °C": "no growth of Rh, with solid C favoured", "175 to 275 °C": "no growth of Rh, with solid AlF3 favoured", "300 to 375 °C": "no growth of Rh, with solid AlF3 favoured; the co-reactant by itself, from the clean face, goes on depositing its own metal", "400 to 475 °C": "the cycles deposit an excess of the co-reactant's metal, with solid AlF3 favoured; the co-reactant by itself, from the clean face, goes on depositing its own metal", "500 to 575 °C": "the cycles deposit an excess of the co-reactant's metal, off the film's composition, with solid AlF3 favoured; the co-reactant by itself, from the clean face, goes on depositing its own metal", "600 to 650 °C": "the cycles deposit an excess of the co-reactant's metal, off the film's composition, with solid C favoured; the co-reactant by itself, from the clean face, goes on depositing its own metal"}, "°C": [100, 150, 200, 250, 300, 350, 400], "Rh in a cycle": [0, 0, 0, 0.005, 0.015, 0.0072, 0], "Al in a cycle": [0, 0, 0, 0, 0.054, 0.27, 1.2], "Rh from the precursor alone, with no sink for its carbon": [0, 0, 0, 0, 0, 0, 0], "Rh from the precursor alone, if its residues can form solids, and its carbon graphite, with no barrier": [0.0059, 0, 0, 0, 0, 0, 0], "atoms from Al(CH3)3 alone, in one dose after a long exposure of the clean face": [0, 0, 0, 0.017, 0.2, 1.5, 8.7], "still_changing_in_the_last_cycle": "325 to 375 °C", "C left in broken ligands by its first dose": [6.5, 8.0, 11, 11, 7.4, 7.2, 7.1], "at_375_°C_where_the_cycles_give_no_growth": {"left_on_each_nm2": {"Al*": 16, "CF*": 9.7, "Al(CH3)*": 8.4, "C2*": 0.27}, "most_limiting_step": "CH3* → CH2* + H*, in the dose and purge of Al(CH3)3. Its barrier on the bare face is 0.46 eV. Made ten times faster both ways, it raises the growth a few cycles later from 0.0033 to 0.0088, the most of 19 tried that pile up no residue. Over the last 20 of 200 more cycles the mean growth is 0.0099 with that haste, and 0.0021 without."}}, "RPBE": {"outcomes": {"50 to 200 °C": "no growth of Rh, with solid C favoured", "225 to 350 °C": "no growth of Rh, with solid RhAl favoured", "375 to 425 °C": "no growth of Rh, with solid RhAl favoured; the co-reactant by itself, from the clean face, goes on depositing its own metal", "450 to 650 °C": "the cycles deposit an excess of the co-reactant's metal, with solid RhAl favoured; the co-reactant by itself, from the clean face, goes on depositing its own metal"}, "°C": [100, 150, 200, 250, 300, 350, 400], "Rh in a cycle": [0, 0, 0, 0, 0, 0, 0], "Al in a cycle": [0, 0, 0, 0, 0.0096, 0.071, 0.31], "Rh from the precursor alone, with no sink for its carbon": [0, 0, 0, 0, 0, 0, 0], "Rh from the precursor alone, if its residues can form solids, and its carbon graphite, with no barrier": [0, 0, 0, 0, 0, 0, 0], "atoms from Al(CH3)3 alone, in one dose after a long exposure of the clean face": [0, 0, 0, 0, 0.0097, 0.062, 0.33], "C left in broken ligands by its first dose": [0.51, 0.56, 0.65, 1.6, 1.7, 1.5, 1.4], "at_400_°C_where_the_cycles_give_no_growth": {"left_on_each_nm2": {"Al*": 16, "Al(CH3)*": 7.0, "C*": 3.2, "CF*": 1.2}}}, "rev-vdW-DF2, if every adsorbate crowds every other": {"50 to 150 °C": "no growth of Rh, with solid C favoured", "175 to 200 °C": "no growth of Rh, with solid AlF3 favoured", "225 to 250 °C": "no growth of Rh, with solid C favoured", "275 to 500 °C": "no growth of Rh, with solid AlF3 favoured", "525 to 650 °C": "no growth of Rh, with solid C favoured"}}, "one_simulated_cycle": {"about": "Cycle 100 of rev-vdW-DF2's simulation at 400 °C, on each nm². Only the largest amounts are given.", "doses": [{"dose": "Rh(hfac)(CO)2", "gases_given_off_less_taken_up": {"H2(g)": 0.12, "C2H2(g)": 0.043, "CO(g)": 0.02, "Rh(hfac)(CO)2(g)": -0.0099}, "left_after_its_purge": {"Al*": 16, "Al(CH3)*": 8.0, "CF*": 6.4, "C2*": 1.9, "C*": 0.31}}, {"dose": "Al(CH3)3", "gases_given_off_less_taken_up": {"H2(g)": 49, "C2H2(g)": 25, "Al(CH3)3(g)": -16, "CH4(g)": 0.044, "CF3CHO(g)": 0.019, "HF(g)": 0.0097}, "left_after_its_purge": {"Al*": 16, "Al(CH3)*": 8.1, "CF*": 6.4, "C2*": 1.9, "C*": 0.31}}]}, "simulated_window_up_to_400_°C": {"rev-vdW-DF2": "none", "r²SCAN+rVV10": "none", "optB88-vdW": "none", "RPBE": "none", "agreement": "No functional has one.", "rev-vdW-DF2, if every adsorbate crowds every other": "none"}}